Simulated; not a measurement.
{"formula": "SrLaCuSeS2", "space_group": "Cmcm", "property": "relaxed structure and formation energy", "method": {"name": "r²SCAN+rVV10", "program": "dft", "known_error": "On compounds with a large volume per atom in our tests, it missed measured formation enthalpies by 0.06 eV per atom and volumes by 1.7% on average. Its competing phases and elements may have used any of our builds. Put on one zero, their energies agreed within 0.13 meV per atom in nine of ten, but about one magnetic run in fifty ended in another state."}, "notes": ["A learned potential took the relaxation's first steps, and DFT finished it. No distortion of lower symmetry was looked for, except any that an order of spins or orbitals brings, so the crystal may be unstable against one.", "The hull is built from a list of measured and predicted phases of these elements, in the same method. Most of those were relaxed by a learned potential and then loosely by DFT, which in a few left the potential's cell as it was.", "In our tests the cohesive energies of 22 transition metals missed by 0.4 eV per atom on average, and a compound carries its elements' errors in proportion.", "Our list of phases has no other structure of this formula, so none was compared.", "r²SCAN+rVV10 puts Cu's and Ag's filled d levels too high, so such a compound's gap is typically 0.6 to 1.1 eV too narrow, and can close."], "caution": "Some of these results are doubtful; see the notes after them.", "values": {"formation_energy_eV_per_atom": -1.904, "energy_above_hull_meV_per_atom": 46, "cohesive_energy_eV_per_atom": 5.1, "band_gap_eV": 1.63, "gap_is_direct": false, "least_direct_gap_eV": 1.71, "density_g_per_cm3": 4.84, "volume_Å3_per_atom": 24.76, "magnetic_order": "none", "dimensions_of_bonding": 3, "is_polar": false, "nearest_neighbours_Å": {"Cu–S": 2.32, "Cu–Se": 2.52, "La–S": 2.87, "Sr–S": 3.06}, "neighbours": {"Sr": "4 S at 3.06 Å and 2 Se at 3.09 Å [SrS₄Se₂ trigonal prism]", "La": "4 S at 2.87 Å, 2 Se at 2.98 Å and 4 Cu at 3.46 Å [LaS₄Se₂ octahedron, angles 86 to 94°]", "Cu": "2 S at 2.32 Å, 2 Se at 2.52 Å, 2 Sr at 3.44 Å and 4 La at 3.46 Å [CuS₂Se₂ tetrahedron, angles 105 to 111°]", "Se": "2 Cu at 2.52 Å (108° apart), 2 La at 2.98 Å and 2 Sr at 3.09 Å", "S": "1 Cu at 2.32 Å, 2 La at 2.87 Å and 2 Sr at 3.06 Å"}, "lowest_mixture_of_other_formulas": [{"formula": "SrLaCuS3", "space_group": "Pnma", "share_of_atoms": 0.5, "formation_energy_eV_per_atom": -2.001, "structure_is_from": "the Materials Project"}, {"formula": "LaCuSeS", "space_group": "P2_1/c", "share_of_atoms": 0.333, "formation_energy_eV_per_atom": -1.655, "structure_is_by_analogy": true}, {"formula": "SrSe", "space_group": "Fm-3m", "share_of_atoms": 0.167, "formation_energy_eV_per_atom": -2.388, "structure_is_from": "the Materials Project"}], "energy_above_that_mixture_meV_per_atom": 46}, "structure": {"cell": {"a": 4.081, "b": 13.135, "c": 11.086}, "sites": [["Sr", "4c", 0, 0.2392, 0.25], ["La", "4a", 0, 0, 0], ["Cu", "4c", 0, 0.5286, 0.25], ["Se", "4c", 0, 0.9163, 0.25], ["S", "8f", 0, 0.3635, 0.5847]], "relaxed_in": "r²SCAN+rVV10", "before_relaxation": {"source": "a calculated one from the Open Quantum Materials Database", "space_group": "Cmcm", "cell": {"a": 4.07, "b": 13.496, "c": 10.987}, "sites": [["Sr", "4c", 0, 0.2371, 0.25], ["La", "4a", 0, 0, 0], ["Cu", "4c", 0, 0.5256, 0.25], ["Se", "4c", 0, 0.9129, 0.25], ["S", "8f", 0, 0.3662, 0.5843]]}}, "notes_on_the_results": {"notes": ["In a separate calculation of its elastic constants at 0 K, a strain lowered the structure's energy, so it came out mechanically unstable. These values are for it undistorted.", "Through its 2 Se and 4 S, Sr shares faces with 2 Sr, edges with 2 La and 3 Cu, and corners with 8 La and 2 Cu. Through its 2 Se and 4 S, La shares edges with 2 Sr, 2 La and 4 Cu, and corners with 8 Sr and 2 La (La–Se–La 137°). Through its 2 Se and 2 S, Cu shares edges with 3 Sr and 4 La, and corners with 2 Sr and 2 Cu (Cu–Se–Cu 108°).", "The formation energy is relative to fcc Sr (ferromagnetic in r²SCAN+rVV10, unlike the real metal; the moments lower that metal by about 8 meV per Sr atom), double hcp La, fcc Cu, trigonal Se and orthorhombic S₈.", "No moments survive from a start with parallel spins.", "The band gap is indirect, from Γ to the zone-boundary point k = (0, 1, 0). The least direct gap lies at the zone-boundary point k = (0, 1, 0). Here k is in the reciprocal axes of the conventional cell."]}, "run_times": {"relaxation_and_ground_state": ["The learned potential PET-MAD, first guess at the structure, which DFT may not use (12 atoms): 13 s on 4 vCPUs (AMD EPYC).", "r²SCAN+rVV10 single point, 2 runs (12 atoms): 23 s (162 k-points) and 30 s (40 k-points, spin-polarised) on 4 vCPUs (AMD EPYC).", "r²SCAN+rVV10 relaxation (12 atoms, 40 k-points, 6 steps): 12 s on 16 vCPUs (AMD EPYC).", "r²SCAN+rVV10 single point with band energies (12 atoms, 40 k-points, bands at 51 k-points): 8 s on 16 vCPUs (AMD EPYC).", "r²SCAN+rVV10 single point with band energies (12 atoms, 40 k-points, bands at 8 k-points): 13 s on 4 vCPUs (AMD EPYC).", "Together these used 11 vCPU-minutes."]}}